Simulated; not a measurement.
{"formula": "RuO2F", "space_group": "Pnna", "property": "effective masses", "method": {"name": "r²SCAN without spin–orbit coupling or phonons, as the bare bands' conductivity masses, averaged over each edge's carriers at 300 K", "program": "The DFT code and BoltzTraP2 26.3.1"}, "notes": ["A carrier's mass is the harmonic mean over directions.", "The distance to the next band is the least at one k-point, among the states within 0.1 eV of the edge.", "The moments are held in their order, which a real crystal may have lost at 300 K. Another order, even of nearly the same energy, can halve or double a heavy mass.", "Coordinates of k are in the reciprocal axes of the conventional cell.", "The remaining notes are on the crystal's structure and ground state.", "r²SCAN can choose the wrong magnetic order, or give one to a crystal that really has none."], "caution": "Some of these results are doubtful; see the notes after them.", "values": {"electron_mass_mₑ": 6.3, "electron_masses_by_direction_mₑ": {"along a": 3.8, "along b": 5.4, "along c": 44}, "electron_density_of_states_mass_mₑ": 10, "effective_density_of_conduction_states_at_300_K_per_cm3": 7.9e+20, "conduction_bottom_at": "zone-boundary point k = (0.5, 0, 0.5)", "distance_to_the_next_conduction_band_of_its_spin_eV": 0.0, "hole_mass_mₑ": 3.3, "hole_masses_by_direction_mₑ": {"along a": 1.4, "along b": 7.9, "along c": 21}, "hole_density_of_states_mass_mₑ": 8.2, "effective_density_of_valence_states_at_300_K_per_cm3": 5.8e+20, "valence_top_at": "Γ", "distance_to_the_next_valence_band_of_its_spin_eV": 0.0}, "structure": {"cell": {"a": 5.279, "b": 4.712, "c": 8.574}, "sites": [["Ru", "4c", 0.25, 0, 0.0744], ["O", "8e", 0.0616, 0.2088, 0.9339], ["F", "4d", 0.1146, 0.25, 0.25]], "relaxed_in": "r²SCAN", "starting_structure": "a calculated one from the Alexandria database"}, "ground_state": {"method": "r²SCAN", "program": "dft", "energy_above_hull_meV_per_atom": 67, "magnetic_order": "antiferromagnetic"}, "notes_on_the_results": {"notes": ["Two bands of one spin meet at the conduction bottom, to within 5 meV.", "The gap of these bands, 1.06 eV, is well under HSE06's, 2.38, so their edges may be other states than the real ones, or have other shapes.", "The remaining notes are on the crystal's structure and ground state.", "Without a U, the gap in r²SCAN of a compound with moments on an open d shell can be several times too narrow.", "The ground state leaves out spin–orbit coupling, which is strong on Ru, and can change or remove the moments, and with them the order and any gap."], "on_the_method": {"known_error": "We have no test on magnets or on bands as narrow as its electrons' and holes', whose masses depend strongly on the functional, and whose real carriers often hop as small polarons."}}, "run_times": {"this_property": ["r²SCAN single point with band energies, 7 runs (16 atoms, 180 k-points, spin-polarised): from 14 s (bands at 1 k-point) to 53 s (bands at 320 k-points) on 16 vCPUs (AMD EPYC), summing to 4.1 min.", "BoltzTraP2, band interpolation and Boltzmann transport (16 atoms, 20 bands, 759 irreducible k-points): 33 s on 4 vCPUs (AMD EPYC).", "Together these used 67 vCPU-minutes."]}}